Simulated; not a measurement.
{"formula": "Bi2Sn3Te6", "space_group": "R-3m", "property": "quasiparticle band gap", "method": {"name": "G₀W₀ from r²SCAN, without phonons or spin–orbit coupling", "program": "dft", "known_error": "In our tests on nine simple compounds of Tl, Pb or Bi, G₀W₀ from r²SCAN was 0.7 eV too wide on average without spin–orbit coupling."}, "notes": ["Spin–orbit coupling on Bi, Sn and Te can narrow the gap by tenths of an eV or more where their p or d states form a band edge, above all a degenerate one.", "The DFT code gives the quasiparticle levels, and our own scripts extrapolate them in plane waves and k-points and interpolate them onto a denser mesh of k-points.", "Coordinates of k are in the reciprocal axes of the conventional cell."], "values": {"band_gap_eV": 0.57, "gap_type": "direct", "valence_top_at": "zone-boundary point k = (0, 0, 1.5)", "conduction_bottom_at": "zone-boundary point k = (0, 0, 1.5)", "least_direct_gap_eV": 0.57, "numerical_error_eV": 0.07, "quasiparticle_weight_at_valence_top": 0.77, "quasiparticle_weight_at_conduction_bottom": 0.77, "gap_between_the_same_states_in_r²SCAN_eV": 0.47, "gap_between_the_same_states_with_bare_exchange_eV": 3.0, "band_gap_with_spin_orbit_eV": null}, "structure": {"cell": {"a": 4.439, "c": 64.201}, "sites": [["Bi", "6c", 0, 0, 0.4512], ["Sn", "3a", 0, 0, 0], ["Sn", "6c", 0, 0, 0.2756], ["Te", "6c", 0, 0, 0.0861], ["Te", "6c", 0, 0, 0.1893], ["Te", "6c", 0, 0, 0.3621]], "relaxed_in": "r²SCAN+rVV10", "starting_structure": "a calculated one, made by putting other elements into a structure from the Materials Project or the Crystallography Open Database and relaxing it with the learned potential PET-OMat"}, "ground_state": {"method": "r²SCAN+rVV10", "program": "dft", "energy_above_hull_meV_per_atom": 3, "band_gap_eV": 0.46, "band_gap_with_spin_orbit_eV": 0.0, "magnetic_order": "none"}, "notes_on_the_results": {"notes": ["G₀W₀ starts from r²SCAN without rVV10, whose gap on this structure is 0.47 eV.", "On 49 k-points, with the screening and the empty bands cut off at 100 eV, G₀W₀'s gap is an unconverged 0.53 eV. Extrapolating the mesh, from 25 and 49 points, changes that by −0.04 eV. Extrapolating the basis, by runs with harder PAW files and cutoffs of up to 260 eV on a coarser mesh, and by a remainder that is fitted to higher cutoffs in small cells, changes it by +0.08 eV. An edge lies between the mesh's points, where the correction is interpolated. The numerical error is about ±0.07 eV, mostly from the basis.", "The gap with spin–orbit coupling isn't given as a value. The coupling leaves r²SCAN with little or no gap. Adding its shifts all the same would leave 0.06 eV, which may be far out.", "The remaining notes are on the crystal's structure and ground state.", "Spin–orbit coupling takes the ground state's density of states at the Fermi level from 0.00 to 0.04 per eV per atom."]}, "run_times": {"this_property": ["G₀W₀@r²SCAN quasiparticle energies with their ground state, 2 runs (11 atoms): 24 s (25 k-points, 913 bands, 100 eV screening cutoff) and 34 s (4 k-points, 1,862 bands, 165 eV screening cutoff) on 16 vCPUs (AMD EPYC).", "G₀W₀@r²SCAN quasiparticle energies with their ground state, 2 runs (11 atoms): 30 s (49 k-points, 913 bands, 100 eV screening cutoff) and 83 s (4 k-points, 3,581 bands, 260 eV screening cutoff) on 60 vCPUs (AMD EPYC).", "G₀W₀@r²SCAN quasiparticle energies with their ground state, 2 runs (11 atoms, 4 k-points): 23 s (913 bands, 100 eV screening cutoff) and 47 s (996 bands, 105 eV screening cutoff) on 4 vCPUs (AMD EPYC).", "r²SCAN+rVV10 single point with band energies, 2 runs (11 atoms, 100 k-points): 41 s (bands at 1 k-point) and 52 s (bands at 11 k-points) on 4 vCPUs (AMD EPYC 7571).", "r²SCAN single point, 2 runs (11 atoms): 8 s (25 k-points) and 15 s (169 k-points) on 4 vCPUs (AMD EPYC).", "r²SCAN single point with band energies (11 atoms, 100 k-points, bands at 58 k-points): 12 s on 16 vCPUs (AMD EPYC).", "r²SCAN single point with band energies, 2 runs (11 atoms, 100 k-points): 12 s (bands at 12 k-points) and 19 s (bands at 40 k-points) on 4 vCPUs (AMD EPYC).", "r²SCAN+SOC single point with band energies (11 atoms, 49 k-points, with a search for the band edges over many further k-points): 3 s on one H100 GPU.", "r²SCAN single point with band energies (11 atoms, 100 k-points, bands at 1 k-point): 7 s on 4 vCPUs (AMD EPYC 9R45).", "Together these used 2.4 vCPU-hours and 3 s of an H100."]}}